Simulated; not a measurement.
{"formula": "RbNaHfTe3", "space_group": "C2/c", "property": "Bader charges", "method": {"name": "r²SCAN+rVV10, with Bader's analysis of the density", "program": "our DFT code", "known_error": "In our tests on over 100 crystals, our DFT code's and VASP's mean charges of an element differed by 0.01 e in the median, and by about 0.3 e at most, in perchlorates, where our DFT code's match a calculation with all the electrons."}, "notes": ["A Bader charge is not an oxidation state: in a salt it's usually smaller, and in an alloy it also counts how the atoms share the space.", "Our own script averages the atoms' charges, and gives any maximum of the density on a bond between two like atoms of a non-metal or metalloid to those atoms.", "The values leave out spin–orbit coupling.", "The remaining notes are on the crystal's structure and ground state.", "Without spin–orbit coupling, a narrow gap in r²SCAN+rVV10 of a compound of Sb, Te, Hg or Tl can be too wide as well as too narrow."], "structure": {"cell": {"a": 7.76, "b": 15.541, "c": 7.527, "beta": 104.36}, "sites": [["Rb", "4e", 0, 0.2501, 0.25], ["Na", "4e", 0, 0.5814, 0.25], ["Hf", "4e", 0, 0.9475, 0.25], ["Te", "4e", 0, 0.7742, 0.25], ["Te", "8f", 0.2391, 0.0469, 0.5082]], "relaxed_in": "r²SCAN+rVV10", "starting_structure": "a calculated one, made by putting other elements into a structure from the Materials Project or the Crystallography Open Database and relaxing it with the learned potential PET-OMat"}, "values": {"mean_charges_e": {"Rb": 0.82, "Na": 0.84, "Hf": 1.83, "Te": -1.16}, "mean_basin_volumes_Å3": {"Rb": 31.4, "Na": 10.5, "Hf": 16.7, "Te": 53.8}}, "ground_state": {"method": "r²SCAN+rVV10", "program": "our DFT code", "energy_above_hull_meV_per_atom": 46, "magnetic_order": "none"}, "run_times": {"this_property": ["Our DFT code, r²SCAN+rVV10 single point with Bader charges (12 atoms, 96 k-points): 23 s on 16 vCPUs (Intel Xeon)."]}}